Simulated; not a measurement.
{"formula": "UO2Br", "space_group": "Cmcm", "property": "magnetic ordering temperature, exchange couplings and magnons", "method": {"name": "r²SCAN+rVV10 fit to collinear orders' energies, with a classical Monte Carlo", "program": "The DFT code and UppASD 6.0.2", "known_error": "Our tests had too few crystals with such spins to give its error."}, "notes": ["These values belong to the calculated collinear order, which may well not be the real one, and another order would have others.", "The couplings are from the energies of collinear orders, with the relaxed crystal held. 17 runs were made, in cells of up to 32 atoms. The k-meshes have 18 to 60 points. The order's distortion, which is averaged out of the structure, is left out of these runs too. It lowers the calculated order, so the model can understate that order's stability and its ordering temperature.", "The Curie–Weiss temperature is much rougher than an ordering temperature, and can have the wrong sign where couplings compete.", "With the same couplings, quantum spins S would have mean-field and Curie–Weiss temperatures (S + 1)/S times as large as these classical ones.", "The remaining notes are on the crystal's structure and ground state.", "A partly filled 5f shell has several states in r²SCAN, and a calculation can end in one that is up to 0.1 eV per atom above the lowest, with another gap and another ranking of the magnetic orders.", "The ground state's moments on uranium are the spins alone, without the orbital moments that spin–orbit coupling brings. The real moments on uranium, and their order, may be quite different, or they may vanish.", "r²SCAN puts the filled 5f levels of uranium too high and the empty ones too low, so the real gap may be much wider than r²SCAN's, as it was by 1.5 to 2 eV in our tests of three dioxides.", "With spin–orbit coupling a gap in r²SCAN+rVV10 is usually too narrow, so it needn't be nearer the real one than the gap without.", "r²SCAN+rVV10 can choose the wrong magnetic order, or give one to a crystal that really has none."], "caution": "Some of these results are doubtful; see the notes after them.", "values": {"neel_temperature_K": null}, "structure": {"cell": {"a": 4.114, "b": 20.158, "c": 4.001}, "sites": [["U", "4c", 0, 0.078, 0.25], ["O", "4c", 0, 0.5778, 0.25], ["O", "4c", 0, 0.9641, 0.25], ["Br", "4c", 0, 0.8143, 0.25]], "relaxed_in": "r²SCAN+rVV10", "starting_structure": "a measured one from the Crystallography Open Database"}, "ground_state": {"method": "r²SCAN+rVV10", "program": "dft", "energy_above_hull_meV_per_atom": 0, "magnetic_order": "antiferromagnetic"}, "notes_on_the_results": {"notes": ["The fit is too poor for any of the figures below to be given as a value. Such a misfit comes from couplings of more than two spins, from orbitals that are filled differently in different orders, or from longer couplings than could be fitted.", "They are fitted to E = −Σ J e·e over pairs of unit vectors, so a positive J favours parallel spins. There are 7 couplings, out to 7.5 Å, which take in those of longer bonds. Of the couplings, 4 are too small to tell from none, and taken as none. The fit misses the energies by 4.7 meV per spin, where those energies span 36 meV per spin. The spins are U 1.0 μB, by the orders' net moments. Spin–orbit coupling is left out, and the functional describes the f moments of U badly, so what follows may be far from the truth.", "The chief couplings in meV, each with the first atom's number of such neighbours and how their spins lie: U–U −5.9 (2 at 4.00 Å, opposed), −2.2 (4 at 5.55 Å, half opposed), −9.6 (2 at 6.77 Å, half opposed).", "All of one atom's couplings add up to: U +11.8 meV. In such a sum each counts as positive where it favours this order. In the model, parallel spins lie 26 meV per spin above this order, with the structure held.", "Cooled in UppASD, the model ends in a spiral or canted state, 9.0 meV per spin below this order. That gain is 60.4% of the cooled state's energy. In that state the U–U pairs at 5.55 Å that are parallel in this order have a mean cosine of −0.43, and the U–U pairs at 6.77 Å that are parallel in this order have a mean cosine of −0.97. The gain is under twice what the fit misses its own energies by, so it doesn't show which state is really lower.", "In a classical Monte Carlo (UppASD) the cooled state orders at 48 K, against 114 K in mean field. That state isn't the collinear order that was calculated. In one direction its order has next to no stiffness, since its layers or chains are hardly coupled or since couplings cancel, and a lone layer or chain of such spins never quite orders. So the Monte Carlo's figure is only an estimate: the temperature at which the order spreads across the finite sample that was simulated, or across one of its layers. Whether and where the real crystal orders would depend on its anisotropy and on quantum fluctuations, which are left out. The Curie–Weiss temperature is −154 K.", "The remaining notes are on the crystal's structure and ground state.", "In its magnetic order, a distortion shifts atoms by up to 0.06 Å, which is averaged out in the structure that is given."]}, "run_times": {"this_property": ["r²SCAN+rVV10 single point, 7 runs (spin-polarised): from 42 s (16 atoms, 30 k-points) to 17 min (32 atoms, 18 k-points) on 16 vCPUs, summing to 46 min.", "r²SCAN+rVV10 single point, 10 runs (spin-polarised): from 26 s (8 atoms, 60 k-points) to 78 s (16 atoms, 30 k-points) on 4 vCPUs (AMD EPYC), summing to 8.9 min.", "UppASD, classical Heisenberg Monte Carlo temperature scan with the model's ground state (4 spins and 16 couplings per cell, supercells of some thousands of spins): 1.7 min on 16 vCPUs (AMD EPYC).", "Together these used 13 vCPU-hours."]}}